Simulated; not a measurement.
{"material": "amorphous Ta₂O₅", "defect": "interstitial Co", "method": "These results are calculated by density functional theory, in the hybrid HSE06 unless a key names another functional. The film is modelled by 6 periodic cells, with no surface, which were chosen from 8 for a low energy and a wide gap. First the learned potential PET-MAD-S 1.6 quenched them from the melt at about 70 K/ps, with springs to keep hot anions from pairing. r²SCAN then aged each by keeping whichever of over 100 local disturbances lowered it, and r²SCAN+rVV10 relaxed it to zero stress. Plain r²SCAN then relaxed its atoms once more. Each site is a random hollow of a cell. The film only relaxes about the defect, and isn't melted or annealed with it, so an impurity that was there during growth may be bonded otherwise. The search can move the defect by a bond or more, and to another place at each charge. Our plane-wave PAW DFT code relaxed each charge at fixed volume and spin, first in r²SCAN (500 eV) from distorted starts and from the neighbouring charges' structures, and then in HSE06 (450 eV) from the best of those, and at some sites also from the bond that two holes make in the cell with nothing added, at Γ. Spin–orbit coupling and zero-point motion are left out. Charged cells have Kumagai and Oba's correction, and vertical levels that of Gake et al., both in our own code, with the film's dielectric constants from perturbation theory in r²SCAN, at Γ in one to three of its cells. A carrier that is trapped away from the defect gets a point charge of its own, even in a neutral cell. Where such a neutral has one pair and no spin, the defect's point charge is shifted by the dipole of the ions' moves. With a distant carrier the correction is rough, and can be off by more than the error stated below.", "known_error": "In our tests, mostly on vacancies, H and main-group guests in oxides and nitrides, a site's thermodynamic level in HSE06 moved by 0.05 eV in VASP at the same structures (root mean square), by 0.2 in a cell four times as large, and by 0.2 with 60% more starts, which moved a mean of six sites by 0.1. Most hardly moved, and a few by 1 eV or more. Those starts moved HSE06's vertical levels by 0.4 eV, and formation energies in both HSE06 and r²SCAN by 0.2, apart from two sites in Si₃N₄. Where we compared them, HSE06's gaps of such cells lay from about 1.5 eV under measured ones (SiO₂ and AlN) to about 1 over (Nb₂O₅), so whether a level near an edge is in a real film's gap isn't settled.", "check_against_measurements": "In HSE06, eleven vertical levels in amorphous oxides were 0.9 eV from measured absorption, photoemission and detrapping energies (root mean square), which misses our bar of 0.6, though an absorption also has the attraction that these leave out. The error in a change was 1.2 eV, against 2.1 for predicting none. HSE06's thermodynamic levels in two silicate glasses failed against redox potentials in melts: under 80% of pairs were in order, and changes were worse than predicting none. A melt compensates each charge and these cells don't, and the errors follow the defect's charge, by about 1 eV for each unit.", "definitions": "A level is the Fermi level at which two relaxed charges are equal in energy, whatever barrier lies between them. A vertical level keeps the atoms of its first charge, and has no attraction between electron and hole. Each method's edges are its own highest filled and lowest empty levels of the same cell with nothing added. They can be tail states, and they and the film's own traps can lie on the miscoordinated atoms that a fast quench leaves. U is the level at which a charge gains an electron less that at which it loses one. It is given only at sites where every carrier is on or beside the defect, and the spin on the Co changes in both steps with no bond between anions made or broken, so its mean needn't be the difference of the mean levels. A carrier counts as spread if under about half of it lies in a sphere of 15 atoms' volume. So small a cell can't hold a shallow, hydrogen-like state. A state with no unpaired electron is spin-restricted. Each method has its own state of each charge, which is the lowest that it found before any correction, except that one with a spread carrier has to be 0.7 eV lower to count, and one with a carrier trapped elsewhere 0.5 eV. Charges that weren't tried can be lower, as the film itself can trap further carriers. A bond is any contact within 0.45 Å of the covalent radii's sum that no third atom bridges at over 80°. But two cations, or two anions, that have two N or O neighbours in common count as bonded only if they share a filled orbital near the gap. Formation energies have the Fermi level at the method's own valence edge, and exchange atoms with fcc Co. They leave out what the glass itself gained, where undoing the defect shows a gain. If the Co held all the change, its formal valence would be the charge. An atom's spin or share is that in its Voronoi cell. Where a state lists contacts between the film's cations, two that have an N or O neighbour in common appear only if they share a filled orbital near the gap. A real bond can be missing from that list.", "charges_tried": ["+4", "+3", "+2", "+1", "0"], "site": "6 of 6", "place_angstrom": [5.23, 8.14, 4.62], "the_host_cells_atoms_by_number_of_bonds_in_r2scan": {"O": {"2": 54, "3": 21}, "Ta": {"4": 1, "5": 9, "6": 18, "7": 2}}, "structure_before_relaxing_made_from_the_r2scan_host": {"lattice_angstrom": [[11.771, -0.259, -0.158], [-0.258, 11.714, 0.072], [-0.147, 0.063, 10.835]], "positions_angstrom": {"O1": [6.88, 5.65, 2.78], "O2": [3.8, 0.93, 8.19], "O3": [10.75, 1.14, 3.87], "O4": [6.19, 8.53, 7.12], "O5": [8.62, 11.17, 3.33], "O6": [0.07, 5.25, 7.31], "O7": [11.25, 5.93, 4.68], "O8": [5.7, 2.17, 9.89], "O9": [7.59, 6.25, 7.73], "O10": [4.79, 5.9, 7.98], "O11": [0.36, 3.97, 9.86], "O12": [8.88, 4.71, 0.42], "O13": [8.34, 9.63, 6.53], "O14": [4.68, 4.22, 3.54], "O15": [10.03, 8.7, 3.91], "O16": [6.92, 3.32, 1.42], "O17": [3.72, 3.0, 0.75], "O18": [0.02, 7.33, 10.18], "O19": [7.99, 8.76, 2.0], "O20": [2.47, 4.02, 6.28], "O21": [2.38, 10.32, 9.46], "O22": [5.54, 10.63, 3.24], "O23": [1.29, 1.76, 7.26], "O24": [2.24, 11.01, 6.67], "O25": [1.93, 5.25, 3.95], "O26": [4.18, 1.75, 5.39], "O27": [5.2, 10.63, 8.81], "O28": [0.22, 9.36, 5.98], "O29": [8.71, 3.28, 3.51], "O30": [5.91, 9.42, 0.52], "O31": [2.63, 3.12, 8.89], "O32": [11.24, 0.87, 9.79], "O33": [4.19, 6.58, 5.5], "O34": [7.0, 7.18, 4.82], "O35": [10.67, 11.43, 1.7], "O36": [6.95, 1.12, 4.34], "O37": [3.32, 9.97, 1.47], "O38": [2.08, 2.46, 3.25], "O39": [4.24, 0.28, 0.14], "O40": [1.94, 1.11, 10.06], "O41": [7.75, 3.27, 7.35], "O42": [1.88, 0.48, 1.67], "O43": [-0.07, 3.37, 5.35], "O44": [5.27, 11.01, 6.23], "O45": [9.28, 1.61, 5.73], "O46": [8.77, 1.92, 9.84], "O47": [9.37, 9.86, 0.3], "O48": [9.12, 7.62, 10.1], "O49": [10.74, 8.2, 1.55], "O50": [4.25, 6.86, 3.08], "O51": [7.81, 0.35, 7.66], "O52": [9.7, 5.87, 2.59], "O53": [6.9, 6.97, 10.6], "O54": [10.74, 9.3, 8.57], "O55": [1.86, 6.74, 6.01], "O56": [1.03, 7.52, 3.08], "O57": [8.87, 1.57, 1.63], "O58": [0.51, 10.06, 0.28], "O59": [6.21, 4.84, 5.71], "O60": [0.43, 10.75, 3.52], "O61": [9.99, 5.4, 8.98], "O62": [2.64, 8.86, 4.65], "O63": [4.86, 3.24, 7.58], "O64": [4.79, 1.31, 2.74], "O65": [1.16, 0.84, 4.98], "O66": [9.68, 7.58, 6.49], "O67": [11.65, 2.16, 1.5], "O68": [6.76, 0.35, 0.83], "O69": [10.55, 11.29, 6.5], "O70": [6.91, 4.48, 9.39], "O71": [3.49, 8.67, 7.61], "O72": [2.02, 6.32, 8.67], "O73": [3.15, 11.3, 4.21], "O74": [10.78, 2.15, 7.67], "O75": [7.52, 9.66, 9.23], "Ta76": [7.51, 8.73, 10.9], "Ta77": [8.28, 4.61, 2.24], "Ta78": [7.33, 2.0, 0.21], "Ta79": [5.55, 5.86, 4.2], "Ta80": [9.51, 9.79, 2.37], "Ta81": [8.82, 1.89, 7.7], "Ta82": [6.67, 10.31, 7.66], "Ta83": [0.74, 2.27, 9.05], "Ta84": [7.74, 7.66, 6.42], "Ta85": [3.79, 2.84, 2.63], "Ta86": [1.61, 10.39, 4.97], "Ta87": [8.26, 5.8, 9.72], "Ta88": [5.14, 0.19, 4.53], "Ta89": [2.67, 7.04, 4.08], "Ta90": [10.46, 1.18, 0.57], "Ta91": [0.7, 1.01, 3.05], "Ta92": [11.39, 1.3, 5.82], "Ta93": [3.27, 2.45, 6.86], "Ta94": [0.82, 4.99, 5.5], "Ta95": [3.26, 6.86, 7.36], "Ta96": [0.15, 5.69, 9.08], "Ta97": [8.71, 1.35, 3.82], "Ta98": [3.45, 10.6, 8.03], "Ta99": [10.39, 9.36, 6.75], "Ta100": [3.81, 2.0, 9.96], "Ta101": [5.1, 10.8, 1.44], "Ta102": [10.8, 8.6, 10.43], "Ta103": [10.94, 7.14, 3.25], "Ta104": [6.14, 4.61, 7.6], "Ta105": [2.13, 10.98, 0.42], "Co106": [5.23, 8.14, 4.62]}}, "gap_in_hse06_ev": 4.88, "gap_in_r2scan_ev": 3.79, "levels": [{"charges": "+4/+3", "above_valence_edge_in_hse06_ev": 1.22, "below_conduction_edge_in_hse06_ev": 3.66, "above_valence_edge_in_r2scan_ev": -0.04, "notes_on_hse06": ["Here a carrier lies mainly on the film's atoms beyond the defect's first neighbours at charge +4, in a trap that the film has anyway or that the defect made."]}, {"charges": "+3/+2", "above_valence_edge_in_hse06_ev": 1.28, "below_conduction_edge_in_hse06_ev": 3.6, "above_valence_edge_in_r2scan_ev": 0.98}, {"charges": "+2/+1", "above_valence_edge_in_hse06_ev": 4.31, "below_conduction_edge_in_hse06_ev": 0.56, "above_valence_edge_in_r2scan_ev": 3.14}, {"charges": "+1/0", "above_valence_edge_in_hse06_ev": 4.75, "below_conduction_edge_in_hse06_ev": 0.13, "above_valence_edge_in_r2scan_ev": 3.73}], "vertical_levels": [{"from_charge": "+3", "to_charge": "+2", "above_valence_edge_in_hse06_ev": 2.53, "below_conduction_edge_in_hse06_ev": 2.35}, {"from_charge": "+2", "to_charge": "+3", "above_valence_edge_in_hse06_ev": 0.05, "below_conduction_edge_in_hse06_ev": 4.83}, {"from_charge": "+1", "to_charge": "+2", "above_valence_edge_in_hse06_ev": 2.83, "below_conduction_edge_in_hse06_ev": 2.04}, {"from_charge": "0", "to_charge": "+1", "above_valence_edge_in_hse06_ev": 3.98, "below_conduction_edge_in_hse06_ev": 0.9}], "u_by_charge_in_hse06_ev": {"+2": 3.03, "+1": 0.44}, "states_in_hse06": [{"charge": "+4", "unpaired_electrons": 3, "carriers": "some trapped elsewhere in the film", "lowest_of_the_charges_tried_at_fermi_levels": "below 1.22 eV", "formation_energy_in_r2scan_ev": -5.99, "correction_included_in_hse06_ev": 1.45, "bonds_of_the_added_Co": "O at 1.95, O at 1.98, O at 2.04, O at 2.14 Å", "new_bonds_between_anions": ["O56–O60 at 1.44 Å"], "atoms_with_most_spin": [{"atom": "Co106", "spin": 2.77}], "trapped_pairs": [{"what": "two holes, in a new bond", "mainly_on": [{"atom": "O56", "from_the_added_atom_angstrom": 6.1, "bonds": "O at 1.44, Ta at 2.06, Ta at 2.19 Å"}, {"atom": "O60", "from_the_added_atom_angstrom": 5.5, "bonds": "O at 1.44, Ta at 2.16, Ta at 2.24 Å"}]}], "other_minima": [{"uncorrected_energy_over_this_in_hse06_ev": 0.89, "unpaired_electrons": 3, "carriers": "on or beside the defect"}, {"uncorrected_energy_over_this_in_hse06_ev": 1.14, "unpaired_electrons": 5, "carriers": "on or beside the defect"}, {"uncorrected_energy_over_this_in_hse06_ev": 1.26, "unpaired_electrons": 3, "carriers": "on or beside the defect"}], "unpaired_electrons_tried_in_either_method": [1, 3, 5], "starts": {"HSE06": 4, "r²SCAN": 32}, "largest_force_ev_per_angstrom": 0.011, "relaxed_positions_of_atoms_that_moved_over_0.15_angstrom": {"O1": [7.04, 5.68, 2.89], "O5": [8.49, 11.01, 3.5], "O7": [11.45, 6.12, 4.69], "O9": [7.73, 6.33, 7.93], "O10": [4.93, 5.92, 8.15], "O11": [0.31, 3.86, 9.74], "O12": [9.02, 4.9, 0.49], "O14": [4.78, 4.37, 3.66], "O16": [7.12, 3.38, 1.39], "O18": [0.28, 7.23, 10.31], "O19": [7.94, 8.9, 1.91], "O21": [2.33, 10.37, 9.59], "O25": [1.93, 5.44, 3.9], "O26": [4.17, 1.58, 5.58], "O27": [5.2, 10.61, 8.65], "O30": [5.83, 9.45, 0.4], "O32": [11.18, 0.68, 9.71], "O33": [4.32, 6.5, 5.62], "O34": [6.88, 7.72, 4.58], "O35": [10.79, 11.31, 2.03], "O38": [2.0, 2.7, 3.15], "O39": [4.12, 0.33, 0.27], "O40": [1.84, 1.18, 10.26], "O42": [1.78, 0.26, 2.03], "O44": [5.54, 10.93, 6.0], "O46": [8.71, 1.7, 9.88], "O47": [9.2, 10.48, 0.42], "O48": [9.18, 7.82, 10.29], "O50": [4.43, 7.05, 3.22], "O52": [9.8, 5.98, 2.71], "O53": [6.92, 7.1, 10.51], "O54": [10.81, 9.1, 8.55], "O55": [2.01, 6.62, 6.14], "O56": [1.24, 7.85, 3.12], "O57": [8.84, 1.36, 1.63], "O59": [6.73, 5.58, 5.88], "O60": [0.77, 9.18, 3.43], "O61": [10.12, 5.62, 9.05], "O62": [2.78, 8.81, 4.94], "O63": [4.98, 3.42, 7.38], "O64": [4.67, 1.52, 2.89], "O65": [0.89, 0.41, 4.71], "O67": [11.45, 1.89, 1.23], "O68": [6.59, 0.42, 0.87], "O70": [7.1, 4.51, 9.44], "O71": [3.47, 8.64, 7.81], "O72": [2.1, 6.19, 8.74], "Ta76": [7.46, 8.84, 10.79], "Ta77": [8.45, 4.67, 2.28], "Ta79": [5.69, 6.02, 4.21], "Ta83": [0.66, 2.14, 9.0], "Ta84": [7.67, 7.52, 6.36], "Ta85": [3.79, 3.07, 2.68], "Ta87": [8.38, 5.95, 9.79], "Ta89": [2.87, 7.05, 4.33], "Ta90": [10.2, 0.62, 0.38], "Ta91": [0.59, 1.42, 2.87], "Ta93": [3.37, 2.54, 6.99], "Ta95": [3.38, 6.83, 7.52], "Ta98": [3.39, 10.58, 8.17], "Ta102": [11.02, 8.44, 10.37], "Ta103": [11.01, 7.29, 3.32], "Ta104": [6.35, 4.74, 7.7], "Ta105": [2.03, 11.02, 0.54], "Co106": [7.07, 9.43, 3.67]}}, {"charge": "+3", "unpaired_electrons": 4, "carriers": "on or beside the defect", "lowest_of_the_charges_tried_at_fermi_levels": "above 1.22 eV and below 1.28 eV", "formation_energy_in_r2scan_ev": -6.02, "correction_included_in_hse06_ev": 0.99, "bonds_of_the_added_Co": "O at 1.80, O at 1.90, O at 1.92, O at 1.94 Å", "atoms_with_most_spin": [{"atom": "Co106", "spin": 3.19}, {"atom": "O34", "spin": 0.27, "from_the_added_atom_angstrom": 1.8, "bonds": "Co at 1.80, Ta at 1.95, Ta at 2.72 Å"}, {"atom": "O5", "spin": 0.16, "from_the_added_atom_angstrom": 1.9, "bonds": "Co at 1.94, Ta at 2.07, Ta at 2.21 Å"}, {"atom": "O19", "spin": 0.15, "from_the_added_atom_angstrom": 1.9, "bonds": "Co at 1.90, Ta at 1.97, Ta at 2.12 Å"}], "other_minima": [{"uncorrected_energy_over_this_in_hse06_ev": 3.14, "unpaired_electrons": 4, "carriers": "some trapped elsewhere in the film"}], "unpaired_electrons_tried_in_either_method": [0, 2, 4], "starts": {"HSE06": 3, "r²SCAN": 21}, "largest_force_ev_per_angstrom": 0.012, "relaxed_positions_of_atoms_that_moved_over_0.15_angstrom": {"O1": [6.93, 5.76, 3.02], "O4": [6.25, 8.49, 7.28], "O5": [8.65, 10.95, 3.43], "O6": [-0.07, 5.33, 7.32], "O7": [11.16, 5.82, 4.61], "O8": [5.71, 2.32, 9.88], "O9": [7.7, 6.33, 8.01], "O12": [8.57, 4.31, 0.46], "O14": [4.73, 4.19, 3.74], "O15": [10.09, 8.53, 3.87], "O16": [6.63, 3.32, 1.67], "O19": [8.19, 8.86, 2.12], "O22": [5.72, 10.54, 3.27], "O29": [8.56, 3.29, 3.66], "O30": [6.13, 9.59, 0.63], "O34": [6.97, 8.05, 4.59], "O35": [10.63, 11.66, 1.63], "O36": [6.97, 0.97, 4.35], "O37": [3.47, 10.04, 1.42], "O38": [2.19, 2.43, 3.14], "O42": [1.81, 0.34, 1.74], "O47": [9.53, 9.84, 0.37], "O52": [9.64, 5.75, 2.38], "O53": [7.09, 6.97, 10.95], "O56": [0.97, 7.3, 2.96], "O57": [8.84, 1.7, 1.7], "O59": [6.62, 5.79, 5.84], "O60": [0.05, 10.71, 3.47], "O61": [10.01, 5.29, 9.3], "O62": [2.37, 8.85, 4.5], "O63": [5.0, 3.45, 7.23], "O64": [4.79, 1.14, 2.72], "O66": [9.52, 7.57, 6.46], "O67": [11.65, 2.33, 1.56], "O68": [6.76, 0.58, 0.81], "O70": [6.78, 4.6, 9.44], "Ta76": [7.68, 8.77, 11.03], "Ta77": [8.15, 4.55, 2.34], "Ta78": [7.3, 2.29, 0.27], "Ta79": [5.39, 5.89, 4.16], "Ta80": [10.04, 9.86, 2.36], "Ta82": [6.74, 10.3, 7.8], "Ta85": [3.92, 2.76, 2.66], "Ta86": [1.46, 10.41, 4.95], "Ta90": [10.41, 1.45, 0.55], "Ta101": [5.2, 10.95, 1.43], "Ta103": [10.89, 6.97, 3.15], "Ta104": [6.25, 4.83, 7.65], "Co106": [7.32, 9.55, 3.65]}}, {"charge": "+2", "unpaired_electrons": 3, "carriers": "on or beside the defect", "lowest_of_the_charges_tried_at_fermi_levels": "above 1.28 eV and below 4.31 eV", "formation_energy_in_r2scan_ev": -5.04, "correction_included_in_hse06_ev": 0.53, "bonds_of_the_added_Co": "O at 1.97, O at 1.99, O at 2.02, O at 2.17 Å", "atoms_with_most_spin": [{"atom": "Co106", "spin": 2.77}], "unpaired_electrons_tried_in_either_method": [1, 3], "starts": {"HSE06": 1, "r²SCAN": 21}, "largest_force_ev_per_angstrom": 0.035, "relaxed_positions_of_atoms_that_moved_over_0.15_angstrom": {"O1": [6.99, 5.71, 3.01], "O4": [6.23, 8.44, 7.31], "O5": [8.69, 11.04, 3.36], "O6": [-0.06, 5.37, 7.32], "O8": [5.66, 2.32, 9.85], "O9": [7.67, 6.28, 8.06], "O12": [8.67, 4.29, 0.45], "O13": [8.2, 9.6, 6.39], "O14": [4.77, 4.29, 3.71], "O15": [10.08, 8.55, 3.85], "O16": [6.67, 3.38, 1.61], "O19": [8.22, 8.85, 2.09], "O29": [8.61, 3.26, 3.65], "O30": [6.16, 9.63, 0.61], "O34": [6.76, 7.77, 4.64], "O35": [10.65, 11.67, 1.61], "O37": [3.5, 10.04, 1.39], "O42": [1.83, 0.33, 1.74], "O47": [9.54, 9.86, 0.34], "O52": [9.7, 5.76, 2.36], "O53": [7.09, 6.95, 10.94], "O56": [1.01, 7.33, 2.98], "O57": [8.84, 1.72, 1.64], "O59": [6.62, 5.65, 5.92], "O60": [0.04, 10.73, 3.48], "O61": [10.03, 5.32, 9.28], "O62": [2.39, 8.86, 4.54], "O63": [4.97, 3.41, 7.29], "O66": [9.46, 7.54, 6.43], "O67": [11.67, 2.34, 1.53], "O68": [6.75, 0.65, 0.78], "Ta76": [7.69, 8.75, 11.04], "Ta77": [8.22, 4.52, 2.34], "Ta78": [7.3, 2.38, 0.18], "Ta79": [5.5, 6.03, 4.19], "Ta80": [10.0, 9.89, 2.35], "Ta82": [6.75, 10.25, 7.79], "Ta84": [7.55, 7.5, 6.39], "Ta85": [3.92, 2.87, 2.69], "Ta86": [1.44, 10.41, 4.94], "Ta87": [8.31, 5.8, 9.87], "Ta90": [10.41, 1.46, 0.54], "Ta91": [0.67, 1.14, 2.95], "Ta99": [10.26, 9.31, 6.65], "Ta101": [5.24, 10.99, 1.41], "Ta103": [10.92, 7.0, 3.13], "Ta104": [6.24, 4.75, 7.7], "Co106": [7.25, 9.45, 3.7]}}, {"charge": "+1", "unpaired_electrons": 2, "carriers": "on or beside the defect", "lowest_of_the_charges_tried_at_fermi_levels": "above 4.31 eV and below 4.75 eV", "formation_energy_in_r2scan_ev": -1.9, "correction_included_in_hse06_ev": 0.22, "bonds_of_the_added_Co": "O at 2.04, O at 2.09, O at 2.09, O at 2.21, O at 2.33, Ta at 2.59 Å", "atoms_with_most_spin": [{"atom": "Co106", "spin": 2.23}, {"atom": "Ta80", "spin": -0.23, "from_the_added_atom_angstrom": 2.6, "bonds": "O at 2.02, O at 2.03, O at 2.05, O at 2.08, O at 2.09, O at 2.10, O at 2.20, Co at 2.59 Å"}], "unpaired_electrons_tried_in_either_method": [0, 2, 4], "starts": {"HSE06": 1, "r²SCAN": 17}, "largest_force_ev_per_angstrom": 0.02, "relaxed_positions_of_atoms_that_moved_over_0.15_angstrom": {"O1": [7.0, 5.69, 2.98], "O4": [6.24, 8.41, 7.26], "O6": [-0.03, 5.4, 7.31], "O8": [5.61, 2.33, 9.87], "O9": [7.67, 6.24, 8.08], "O12": [8.72, 4.27, 0.44], "O13": [8.23, 9.6, 6.32], "O14": [4.76, 4.35, 3.74], "O15": [10.03, 8.47, 3.88], "O16": [6.69, 3.41, 1.58], "O19": [8.21, 8.8, 2.05], "O21": [2.51, 10.43, 9.42], "O24": [2.15, 10.88, 6.64], "O29": [8.62, 3.28, 3.66], "O30": [6.17, 9.57, 0.53], "O34": [6.85, 7.66, 4.64], "O35": [10.63, 11.65, 1.61], "O37": [3.51, 10.0, 1.34], "O42": [1.82, 0.31, 1.76], "O47": [9.54, 9.82, 0.31], "O49": [10.92, 8.21, 1.52], "O52": [9.73, 5.74, 2.35], "O53": [7.1, 6.9, 10.94], "O56": [1.04, 7.31, 2.98], "O57": [8.82, 1.75, 1.63], "O58": [0.62, 10.04, 0.18], "O59": [6.62, 5.59, 5.95], "O60": [0.01, 10.72, 3.52], "O61": [10.05, 5.3, 9.25], "O62": [2.38, 8.87, 4.53], "O63": [4.97, 3.39, 7.31], "O64": [4.75, 1.44, 2.86], "O66": [9.48, 7.52, 6.49], "O67": [11.66, 2.32, 1.52], "O68": [6.75, 0.65, 0.75], "O75": [7.66, 9.59, 9.23], "Ta76": [7.7, 8.71, 11.02], "Ta78": [7.29, 2.38, 0.16], "Ta79": [5.55, 6.08, 4.2], "Ta80": [9.92, 9.86, 2.37], "Ta82": [6.76, 10.23, 7.76], "Ta84": [7.58, 7.44, 6.4], "Ta85": [3.84, 2.98, 2.74], "Ta86": [1.42, 10.42, 4.94], "Ta87": [8.33, 5.76, 9.87], "Ta90": [10.4, 1.43, 0.55], "Ta100": [3.77, 2.1, 10.08], "Ta101": [5.27, 10.94, 1.35], "Ta103": [10.94, 6.97, 3.11], "Ta104": [6.24, 4.71, 7.72], "Co106": [7.99, 9.3, 4.02]}}, {"charge": "0", "unpaired_electrons": 3, "carriers": "on or beside the defect", "lowest_of_the_charges_tried_at_fermi_levels": "above 4.75 eV", "formation_energy_in_r2scan_ev": 1.84, "bonds_of_the_added_Co": "O at 2.02, O at 2.15, O at 2.20, O at 2.21, O at 2.27 Å", "atoms_with_most_spin": [{"atom": "Co106", "spin": 2.06}, {"atom": "Ta80", "spin": 0.53, "from_the_added_atom_angstrom": 2.8, "bonds": "O at 2.06, O at 2.06, O at 2.07, O at 2.10, O at 2.11, O at 2.15, O at 2.15 Å"}, {"atom": "Ta97", "spin": 0.11, "from_the_added_atom_angstrom": 3.8, "bonds": "O at 1.84, O at 1.92, O at 2.03, O at 2.05, O at 2.08, O at 2.23 Å"}], "other_minima": [{"uncorrected_energy_over_this_in_hse06_ev": -0.15, "unpaired_electrons": 1, "carriers": "some trapped elsewhere in the film"}, {"uncorrected_energy_over_this_in_hse06_ev": -0.14, "unpaired_electrons": 3, "carriers": "some trapped elsewhere in the film"}], "unpaired_electrons_tried_in_either_method": [1, 3], "starts": {"HSE06": 4, "r²SCAN": 26}, "largest_force_ev_per_angstrom": 0.026, "relaxed_positions_of_atoms_that_moved_over_0.15_angstrom": {"O1": [6.96, 5.63, 3.01], "O4": [6.23, 8.44, 7.23], "O5": [8.76, 11.12, 3.4], "O6": [-0.05, 5.42, 7.31], "O7": [11.2, 5.81, 4.56], "O9": [7.67, 6.28, 8.08], "O12": [8.73, 4.23, 0.45], "O13": [8.25, 9.63, 6.39], "O14": [4.72, 4.34, 3.72], "O15": [10.02, 8.48, 3.95], "O16": [6.69, 3.36, 1.58], "O19": [8.26, 8.83, 2.08], "O21": [2.51, 10.45, 9.4], "O30": [6.16, 9.49, 0.56], "O34": [6.76, 7.65, 4.61], "O35": [10.67, 11.67, 1.6], "O37": [3.49, 9.98, 1.33], "O42": [1.84, 0.34, 1.73], "O44": [5.1, 10.96, 6.24], "O47": [9.55, 9.8, 0.26], "O49": [10.9, 8.16, 1.49], "O52": [9.68, 5.78, 2.37], "O53": [7.17, 6.85, 11.05], "O58": [0.63, 10.02, 0.17], "O59": [6.62, 5.6, 5.95], "O60": [0.07, 10.73, 3.49], "O61": [10.05, 5.27, 9.26], "O62": [2.48, 8.9, 4.61], "O63": [4.98, 3.41, 7.31], "O64": [4.76, 1.45, 2.86], "O66": [9.48, 7.51, 6.47], "O67": [11.66, 2.34, 1.51], "O68": [6.75, 0.58, 0.76], "O75": [7.63, 9.58, 9.28], "Ta76": [7.73, 8.68, 11.09], "Ta77": [8.24, 4.49, 2.33], "Ta78": [7.32, 2.31, 0.2], "Ta79": [5.53, 6.08, 4.2], "Ta80": [10.03, 9.86, 2.36], "Ta82": [6.78, 10.22, 7.81], "Ta84": [7.56, 7.48, 6.36], "Ta85": [3.85, 2.98, 2.7], "Ta86": [1.47, 10.44, 4.94], "Ta87": [8.33, 5.76, 9.88], "Ta90": [10.41, 1.43, 0.54], "Ta91": [0.67, 1.14, 2.96], "Ta98": [3.53, 10.69, 7.91], "Ta99": [10.3, 9.28, 6.64], "Ta101": [5.26, 10.88, 1.35], "Ta103": [10.9, 7.02, 3.14], "Ta104": [6.24, 4.75, 7.72], "Co106": [7.95, 9.23, 4.18]}}]}